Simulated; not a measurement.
{"formula": "La4CoSn8", "space_group": "Pmm2", "property": "magnetic moments under pressure", "method": {"name": "r²SCAN, from cells of slightly less and more volume with the shape and atoms relaxed, at 0 K", "program": "dft", "known_error": "In our tests of r²SCAN on three strongly magnetic metals, the net moment's fall with pressure was within 12% of the measured one in two of them, but three times too small in YFe₂, and in 29 crystals whose d ln m/d ln V was 1 or more, another meta-GGA found no magnetic order in half, and typically differed by a factor of two in the rest."}, "notes": ["The values leave out spin–orbit coupling.", "The remaining notes are on the crystal's structure and ground state.", "r²SCAN puts the magnetic metals Cr, Fe and Co too low in energy beside many of their compounds, so one that has been made can seem unstable, most of all where that element is among its competing phases.", "r²SCAN can give a metal moments that are too large, or that the real one lacks, and can choose the wrong order."], "structure": {"cell": {"a": 4.483, "b": 4.557, "c": 18.041}, "sites": [["La", "1a", 0, 0, 0], ["La", "1b", 0, 0.5, 0.4997], ["La", "1c", 0.5, 0, 0.2099], ["La", "1d", 0.5, 0.5, 0.7105], ["Co", "1a", 0, 0, 0.794], ["Sn", "1a", 0, 0, 0.3579], ["Sn", "1a", 0, 0, 0.6523], ["Sn", "1b", 0, 0.5, 0.1584], ["Sn", "1b", 0, 0.5, 0.8618], ["Sn", "1c", 0.5, 0, 0.5496], ["Sn", "1c", 0.5, 0, 0.8608], ["Sn", "1d", 0.5, 0.5, 0.0539], ["Sn", "1d", 0.5, 0.5, 0.352]], "relaxed_in": "r²SCAN", "starting_structure": "a calculated one from the Alexandria database"}, "values": {"log_moment_slope_with_log_volume": 1.76, "hydrostatic_bulk_modulus_GPa": 53.5}, "ground_state": {"method": "r²SCAN", "program": "dft", "energy_above_hull_meV_per_atom": 17, "magnetic_order": "antiferromagnetic"}, "notes_on_the_results": {"notes": ["With 2% less and more volume (steps of 0.02 in ln V), and the shape and atoms relaxed, in the same magnetic order, the pressure changes by +1.10 and −1.03 GPa, which is a bulk modulus of 53.5 GPa. Each 1% of volume changes a by 0.19%, b by 0.19% and c by 0.61%.", "The integral of the spin density's size, which is 0.15 μB per atom, changes by −3.80% when squeezed and by +3.22% when stretched, so d ln m/d ln V is 1.76."]}, "run_times": {"this_property": ["r²SCAN relaxation in a fixed cell, 6 runs (26 atoms, 128 k-points, spin-polarised): from 2.8 min (1 step) to 7.5 min (5 steps) on 16 vCPUs (Intel Xeon), summing to 33 min."]}}